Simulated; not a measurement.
{"formula": "NiPSe", "space_group": "Pmn2_1", "property": "electric field gradients and quadrupole couplings", "method": {"name": "r²SCAN", "program": "our DFT code", "known_error": "In our tests on 74 crystals, 83 quadrupole couplings of various elements lay typically 10% from the measured ones, and within 25% four times in five, though small ones can be far off."}, "notes": ["The gradients are for atoms at rest. Vzz is the tensor's principal value of largest size. A coupling is the size of eQVzz/h, for the isotope's tabulated quadrupole moment Q (Stone, IAEA, INDC(NDS)-0833, 2021).", "The gradient at Ni is less sure than the known error says. In our repeats of gradients over 0.3 × 10²¹ V/m² that passed our other checks, our DFT code's and VASP's sizes differed by over a quarter at 17 of 48 sites of Ni and 12 of 44 of Ir, against 4% of all others."], "caution": "Some of these results are doubtful; see the notes after them.", "structure": {"cell": {"a": 3.566, "b": 4.718, "c": 5.652}, "sites": [["P", "2a", 0, 0.0434, 0], ["Ni", "2a", 0, 0.2212, 0.3736], ["Se", "2a", 0, 0.4428, 0.7564]], "relaxed_in": "r²SCAN", "starting_structure": "a guess, made by putting other elements into a known structure and scaling its cell"}, "values": {"sites": {"P": {"Vzz_1e21_V_per_m2": 7.72, "asymmetry": 0.14}, "Ni": {"Vzz_1e21_V_per_m2": 2.36, "asymmetry": 0.23, "Vzz_axis": "along its bonds to P and Se", "isotope": "61Ni", "quadrupole_coupling_size_MHz": 9.24, "highest_NQR_line_MHz": 4.66}, "Se": {"Vzz_1e21_V_per_m2": -18.1, "asymmetry": 0.86}}}, "ground_state": {"method": "r²SCAN", "program": "our DFT code", "energy_above_hull_meV_per_atom": 54, "magnetic_order": "none"}, "notes_on_the_results": {"notes": ["By Löwdin's projections, Ni's d orbitals hold 8.75 electrons, and dxy + dx²−y² − (dxz + dyz)/2 − dz² is +0.08, with z along the axis of Vzz. These counts move charge from anions to cations, so they compare only between sites with like neighbours, and to about 0.03 electron. A positive imbalance makes Vzz more positive, but uneven p orbitals, which aren't counted, often outweigh it.", "At P and Se, a coarser mesh of k-points may change the gradient by up to a quarter, or by 0.04 × 10²¹ V/m² where it is small.", "Where the asymmetry is near 1, Vzz's sign and axis say little.", "The remaining notes are on the crystal's structure and ground state.", "Another structure of this formula, one built by analogy with a form of PdPSe, in space group Pbcn, lies 26 meV per atom below the crystal."]}, "run_times": {"this_property": ["Our DFT code, r²SCAN single point with electric field gradients (6 atoms, 3,840 k-points): 21 s on 16 vCPUs (AMD EPYC).", "Our DFT code, r²SCAN single point with electric field gradients (6 atoms, 1,872 k-points): 1.7 min on 4 vCPUs (Intel Xeon).", "Our DFT code, r²SCAN single point (6 atoms, 924 k-points): 28 s on 4 vCPUs (AMD EPYC).", "Together these used 14 vCPU-minutes."]}}